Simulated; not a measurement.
{"formula": "YPtP", "space_group": "P6_3/mmc", "property": "optical response and colour of a metal", "method": {"name": "r²SCAN", "program": "dft", "known_error": "In our tests on 21 metals, its reflectance near 633 nm missed the measured one by 4 percentage points in the median, but by 19 to 28 in copper, TiN and AuAl₂, and in an earlier test by 38 in VN."}, "notes": ["The spectrum is that of independent particles, without local fields or spin–orbit coupling. The free electrons' damping isn't calculated, but taken as 0.1 eV. The transitions between bands are smeared by 0.1 eV, and their lifetimes, which would smooth peaks and dips, are left out.", "A reflectance is a flat surface's at normal incidence, and the colour is that of its mirror reflection in daylight. They and ε are means over polarisations. The film is free-standing and has that mean ε, and the sunlight is AM1.5G. The sphere is far smaller than the wavelength, and a value for a range is a mean over photon energy. The dip is the lowest clear local minimum from 390 to 750 nm, and its place is only rough.", "The lowest plasmon is taken as the first energy at which ε₁ rises through zero with an ε₂ under 2, or under 5 if that zero is sharp. The strongest peak of energy loss can lie far higher. Over 8 eV ε₁ often grazes zero, so the plasmon can be many eV wide, and another zero could have counted. Its energy hasn't been tested against measurement."], "structure": {"cell": {"a": 4.111, "c": 15.559}, "sites": [["Y", "2a", 0, 0, 0], ["Y", "2b", 0, 0, 0.25], ["Pt", "4f", "1/3", "2/3", 0.1294], ["P", "4f", "1/3", "2/3", 0.6208]], "relaxed_in": "r²SCAN", "starting_structure": "a calculated one from the Alexandria database"}, "values": {"unscreened_plasma_energy_of_free_electrons_eV": 3.47, "least_unscreened_plasma_energy_over_polarisations_eV": 3.37, "polarisation_of_plasmon_and_onset": "none, as they are those of the mean ε", "lowest_plasmon_eV": 16.64, "interband_onset_eV": null, "reflectance_percent": {"450 nm": 36, "550 nm": 40, "633 nm": 40, "650 nm": 41}, "permittivity_at_633_nm": {"ε1": 3.7, "ε2": 12}, "dip_in_reflectance": {"wavelength_nm": 390, "reflectance_percent": 32}, "interband_ε2": {"0.5 eV": 17, "0.75 eV": 26, "1 eV": 17, "1.25 eV": 18, "1.5 eV": 17, "2 eV": 12, "3 eV": 8.4, "5 eV": 9.3}, "colour_CIELAB": {"L*": 69, "a*": -1, "b*": 4, "C*": 4}, "sunlight_absorbed_by_an_opaque_piece_percent": 55, "daylight_through_a_10_nm_film_percent": 37, "width_of_hyperbolic_range_eV": 0.0, "absorption_of_a_small_sphere_in_water_um2_per_um3": {"400 to 700 nm": 17, "700 to 1350 nm": 7.6}, "mean_interband_ε2_from_800_to_2500_nm": 19}, "ground_state": {"method": "r²SCAN", "program": "dft", "energy_above_hull_meV_per_atom": 0, "magnetic_order": "none"}, "notes_on_the_results": {"notes": ["The free electrons' plasma energy is 3.47 eV (3.5 across c and 3.4 along c). The mean ε₁ first rises through zero at 0.68 eV, but with an ε₂ of 27 that is too damped to count as a plasmon. The lowest zero that is sharp, or has little loss, is the plasmon at 16.64 eV.", "Up to 8 eV, the mean ε₂ of the transitions between bands has a local peak of 26 at 0.8 eV. It is already over 1 at 0.3 eV, the lowest energy that is looked at, so no onset is given. A clear window, in which it stays under 1 just above the plasmon, is looked for only where the plasmon lies under 5 eV.", "At 633 nm, depending on the polarisation, it reflects 43% across c and 35% along c, a contrast of 8 points.", "The absorption of a small sphere of it in water has no strong, clear peak between 0.5 and 5 eV, but rises to 42 μm² per μm³ by 5 eV. The sphere's plasmon needs ε₁ near −3.5 and a small ε₂.", "From 5.47 eV to 5.83 eV, ε₁ is negative for one polarisation and positive for another, and that is the widest of several such stretches. But to count as hyperbolic it has to be larger in size than ε₂ in both, and no such range is 0.05 eV wide. Within that stretch it comes nearest at 5.68 eV, where ε is −0.60 + 8.3i across c and 0.70 + 6.5i along c."]}, "run_times": {"this_property": ["r²SCAN single point with independent-particle optics (12 atoms, 363 k-points, 176 bands, k·p interpolation between the k-points): 1.8 min on 4 vCPUs (AMD EPYC)."]}}